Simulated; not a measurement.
{"formula": "AgBi2RuO8", "space_group": "Cmmm", "property": "orbital make-up of the electronic states", "method": {"name": "r²SCAN, with Löwdin's projections of the states", "program": "our DFT code", "known_error": "In our tests on 61 crystals, our DFT code and VASP agreed within 0.05 eV on a centre and 1 point on a share nine times in ten, but another choice of orbitals often changes a share by 10 to 60% of itself, and typically moves a centre by 0.1 eV, or by 0.3 for an early metal's d and 0.7 for a metal's p."}, "notes": ["Our DFT code projects the states on free atoms' orbitals, made orthogonal by Löwdin's method, and our own script averages over energy, so counts and shares are approximate.", "A shell's centre is the mean energy of the middle 80% of its filled states, over all its element's atoms, and its marks are the means around their 10% and 90% points. Its count includes its share of the bonds, so a formally empty shell has one too.", "What a shell has below the lowest energy that is counted, as in the 2s bands of N, O and F, is left out, so its count can be short.", "Energies are from the Fermi level, and states are counted down to −12 eV, or −17 for Bi 6s. A shell may have gaps between its marks, so its centre is a mean and needn't be a level. Weight in a distant band can pull a mark far out, and the centre too.", "Densities of states are of both spins, and are converged to about 5%, except beside narrow peaks and in dips. Those at the Fermi level are averaged over about 0.1 eV, so beside a steep edge they take in its tail.", "The rest of the states lies in shells that aren't named, such as most elements' outer s, or in no orbital, as between the atoms. Most metals' empty p shells aren't projected on, so their neighbours' counts and shares take in part of that weight.", "These states are calculated without spin–orbit coupling, which would split Bi 6p.", "The remaining notes are on the crystal's structure and ground state.", "Without a U, r²SCAN can turn an insulating oxide or halide with moments into a metal.", "The magnetic orders were compared without spin–orbit coupling, which is strong on Ru, and can change which is lowest.", "r²SCAN can give a metal moments that are too large, or that the real one lacks, and can choose the wrong order."], "values": {"filled_shells": {"Ag 4d": {"electrons_per_atom": 9.3, "centre_eV": -3.35, "lower_mark_eV": -5.4, "upper_mark_eV": -1.1}, "Bi 6s": {"electrons_per_atom": 1.3, "centre_eV": -9.42, "lower_mark_eV": -10.8, "upper_mark_eV": -2.2}, "Bi 6p": {"electrons_per_atom": 1.1, "centre_eV": -5.09, "lower_mark_eV": -6.8, "upper_mark_eV": -2.3}, "Ru 4d": {"electrons_per_atom": 5.6, "centre_eV": -4.1, "lower_mark_eV": -6.7, "upper_mark_eV": -0.6}, "O 2p": {"electrons_per_atom": 4.9, "centre_eV": -3.49, "lower_mark_eV": -6.6, "upper_mark_eV": -1.2}}, "states_at_the_fermi_level_per_eV_per_atom": 0.15, "mean_states_per_eV_per_atom_in_ranges_from_the_fermi_level": {"−1.5 to 0 eV": 0.45, "−0.3 to 0 eV": 0.19, "0 to 0.3 eV": 0.16, "0 to 1.5 eV": 0.32}, "shares_at_the_fermi_level_percent": {"O 2p": 51, "Ag 4d": 14, "Ru 4d": 13, "Bi 6s": 12, "Bi 6p": 2, "the rest": 8}, "states_at_the_fermi_level_per_eV_per_atom_of_its_element": {"Ag 4d": 0.26, "Bi 6s": 0.11, "Bi 6p": 0.014, "Ru 4d": 0.25, "O 2p": 0.12}}, "structure": {"cell": {"a": 6.719, "b": 6.762, "c": 6.888}, "sites": [["Ag", "2a", 0, 0, 0], ["Bi", "4l", 0, 0.5, 0.2529], ["Ru", "2d", 0, 0, 0.5], ["O", "4g", 0.3041, 0, 0], ["O", "4h", 0.2912, 0, 0.5], ["O", "8n", 0, 0.1844, 0.2838]], "relaxed_in": "r²SCAN", "starting_structure": "a calculated one from the Alexandria database"}, "ground_state": {"method": "r²SCAN", "program": "our DFT code", "energy_above_hull_meV_per_atom": 80, "magnetic_order": "antiferromagnetic"}, "notes_on_the_results": {"notes": ["Within 1.5 eV of the Fermi level the density of states, per eV and atom and averaged over about 0.1 eV, is highest (0.77) at the lower end of that range. Within 1.5 eV of the Fermi level it is lowest (0.14) at +0.05 eV.", "The remaining notes are on the crystal's structure and ground state.", "The crystal's relaxation began in space group P2/m with 12 atoms in the primitive cell, and ended within 0.03 Å of the higher symmetry of space group Cmmm."]}, "run_times": {"this_property": ["Our DFT code, r²SCAN single point with density of states (24 atoms, 180 k-points, 10×10×10 k-mesh for the density of states, spin-polarised): 3.3 min on 16 vCPUs (AMD EPYC)."]}}